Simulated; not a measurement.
{"formula": "Ag2Ga2Sn", "space_group": "C2/m", "property": "electric field gradients and quadrupole couplings", "method": {"name": "r²SCAN", "program": "dft", "known_error": "In our tests on 74 crystals, 83 quadrupole couplings of various elements lay typically 10% from the measured ones, and within 25% four times in five, though small ones can be far off."}, "notes": ["The gradients are for atoms at rest. Vzz is the tensor's principal value of largest size. A coupling is the size of eQVzz/h, for the isotope's tabulated quadrupole moment Q (Stone, IAEA, INDC(NDS)-0833, 2021).", "Spin–orbit coupling is left out, which can move the gradients at and beside Sn. In our tests it moved some heavy elements' by next to nothing, and Bi's in Bi₂Se₃ by over half.", "The remaining notes are on the crystal's structure and ground state.", "r²SCAN puts grey tin, the reference for Sn, about 0.1 eV per atom too far below white tin, the metal (against the real difference in Mehl et al., arXiv:2010.07168). So a metal's formation energy can be about 0.1 eV too high for each Sn atom, as our fit to measured intermetallics also finds, with a wide scatter. That changes its energy above the hull only where elemental Sn is a competing phase."], "caution": "Some of these results are doubtful; see the notes after them.", "structure": {"cell": {"a": 8.775, "b": 4.035, "c": 6.565, "beta": 122.96}, "sites": [["Ag", "4i", 0.1806, 0, 0.7556], ["Ga", "4i", 0.4013, 0, 0.5965], ["Sn", "2a", 0, 0, 0]], "relaxed_in": "r²SCAN", "starting_structure": "a calculated one from the Alexandria database"}, "values": {"sites": {"Ag": {"Vzz_1e21_V_per_m2": -4.64, "asymmetry": 0.32}, "Ga": {"Vzz_1e21_V_per_m2": -5.78, "asymmetry": 0.7, "Vzz_axis": "along its bonds to Ag and Ga", "isotope": "69Ga", "quadrupole_coupling_size_MHz": 23.9, "highest_NQR_line_MHz": 12.9}, "Sn": {"Vzz_1e21_V_per_m2": -18.2, "asymmetry": 0.3}}}, "ground_state": {"method": "r²SCAN", "program": "dft", "energy_above_hull_meV_per_atom": 129, "magnetic_order": "none"}, "notes_on_the_results": {"notes": ["By Löwdin's projections, Ga's p orbital along the axis of Vzz holds 0.83 electrons, and the two across it 0.70 each on average. These counts move charge from anions to cations, so they compare only between sites with like neighbours, and to about 0.03 electron. In our tests an imbalance of under 0.2 electron followed the gradient poorly.", "At Ag and Sn, a coarser mesh of k-points may change the gradient by up to a quarter, or by 0.04 × 10²¹ V/m² where it is small."]}, "run_times": {"this_property": ["r²SCAN single point with electric field gradients, 2 runs (5 atoms): 8 s (2,160 k-points) and 37 s (4,160 k-points) on 16 vCPUs.", "r²SCAN single point (5 atoms, 960 k-points): 51 s on 4 vCPUs (Intel Xeon).", "Together these used 15 vCPU-minutes."]}}